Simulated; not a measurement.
{"formula": "Na2HPO4·H2O", "space_group": "P-1", "property": "Seebeck coefficient against doping and temperature", "of": {"carriers": "holes"}, "method": {"name": "Boltzmann equation at a constant relaxation time, on HSE06's bands with spin–orbit coupling, as our own script fitted them to its levels and r²SCAN's", "program": "The DFT code and BoltzTraP2 26.3.1", "known_error": "In our only tests with gaps over 1 eV in r²SCAN, on three oxides and TiCoSb, whose gaps reach 2.2 eV, it fell short of all 14 measured coefficients, typically by a third."}, "notes": ["BoltzTraP2 interpolated the bands from 200 k-points that symmetry leaves distinct, and misses further points near the edges by about 1 meV.", "Each mass is that of one parabolic band with as many holes and the same conductivity or Seebeck coefficient.", "The values without an axis are for grains of all orientations side by side. In so low a symmetry the axes are the conductivity's principal ones, which are found anew at each doping and temperature.", "While one sign of carrier conducts, the coefficient depends on how the relaxation time changes with energy, and not on its length. The second set of values has scattering in proportion to the density of states, which in doped crystals missed measurements by more, nearly always falling short, and sometimes had the wrong sign.", "Doping only moves the Fermi level in the static crystal's bands, which is crude at 10²¹ per cm³. Phonon drag and polarons are left out, and whether the crystal can be so doped or so heated isn't calculated.", "The remaining notes are on the crystal's structure and ground state.", "The gap in r²SCAN is typically 20 to 30% too narrow, by our tests."], "caution": "Some of these results are doubtful; see the notes after them.", "values": {"net_doping_per_cm3": [1e+18, 1e+19, 1e+20, 1e+21], "seebeck_coefficient_microvolt_per_K": {"300 K": [808, 609, 411, 210], "600 K": [841, 643, 444, 244], "900 K": [865, 666, 468, 268]}, "seebeck_coefficient_with_scattering_by_density_of_states_microvolt_per_K": {"300 K": [799, 601, 402, 205], "600 K": [847, 649, 451, 252], "900 K": [883, 684, 486, 288]}, "seebeck_coefficient_by_axis_microvolt_per_K": {"best conducting": {"300 K": [816, 617, 419, 219], "600 K": [848, 649, 451, 250], "900 K": [862, 664, 465, 264]}, "second": {"300 K": [797, 599, 400, 198], "600 K": [827, 628, 430, 228], "900 K": [852, 654, 455, 255]}, "third": {"300 K": [807, 609, 410, 210], "600 K": [854, 656, 457, 258], "900 K": [912, 713, 515, 319]}}, "conductivity_over_relaxation_time_1e18_per_ohm_m_s": {"300 K": [0.00084, 0.0084, 0.083, 0.76], "600 K": [0.00047, 0.0047, 0.046, 0.44], "900 K": [0.00034, 0.0034, 0.033, 0.32]}, "conductivity_over_relaxation_time_by_axis_1e18_per_ohm_m_s": {"best conducting": {"300 K": [0.0013, 0.013, 0.13, 1.2], "600 K": [0.00078, 0.0077, 0.077, 0.73], "900 K": [0.00056, 0.0056, 0.056, 0.54]}, "second": {"300 K": [0.00095, 0.0095, 0.094, 0.85], "600 K": [0.00048, 0.0048, 0.047, 0.44], "900 K": [0.00032, 0.0032, 0.032, 0.3]}, "third": {"300 K": [0.00026, 0.0026, 0.026, 0.24], "600 K": [0.00015, 0.0015, 0.015, 0.14], "900 K": [0.00012, 0.0012, 0.012, 0.12]}}, "fermi_level_below_the_valence_band_top_eV": {"300 K": [-0.21, -0.15, -0.09, -0.03], "600 K": [-0.45, -0.33, -0.21, -0.09], "900 K": [-0.7, -0.52, -0.35, -0.16]}, "conductivity_mass_in_electron_masses": {"300 K": [34, 34, 34, 37], "600 K": [60, 60, 61, 64], "900 K": [84, 84, 84, 88]}, "seebeck_mass_in_electron_masses": {"300 K": [11, 11, 11, 10], "600 K": [7.4, 7.4, 7.3, 6.9], "900 K": [5.9, 5.9, 5.9, 5.7]}, "highest_power_factor_over_relaxation_time_1e10_W_per_m_K2_s": {"300 K": 3.4, "600 K": 2.6, "900 K": 2.3}, "doping_at_that_power_factor_per_cm3": {"300 K": 1e+21, "600 K": 1e+21, "900 K": 1e+21}, "seebeck_coefficient_at_that_power_factor_microvolt_per_K": {"300 K": 210, "600 K": 244, "900 K": 268}, "gap_of_these_bands_eV": 6.83}, "structure": {"cell": {"a": 5.547, "b": 5.689, "c": 7.894, "alpha": 103.38, "beta": 107.89, "gamma": 102.33}, "sites": [["Na", "2i", 0.0166, 0.1647, 0.2147], ["Na", "2i", 0.2329, 0.7771, 0.4301], ["H", "2i", 0.2505, 0.3623, 0.9437], ["H", "2i", 0.3007, 0.7829, 0.1156], ["H", "2i", 0.4454, 0.0719, 0.1589], ["P", "2i", 0.3695, 0.4151, 0.7057], ["O", "2i", 0.2048, 0.2682, 0.8084], ["O", "2i", 0.2715, 0.9414, 0.0992], ["O", "2i", 0.2707, 0.6413, 0.6883], ["O", "2i", 0.3038, 0.2142, 0.5203], ["O", "2i", 0.3323, 0.5058, 0.1715]], "relaxed_in": "r²SCAN", "starting_structure": "a calculated one from the Materials Project"}, "ground_state": {"method": "r²SCAN", "program": "dft", "energy_above_hull_meV_per_atom": 0, "magnetic_order": "none"}, "notes_on_the_results": {"notes": ["The holes are so heavy that they may hop rather than move in bands, which the calculation assumes.", "The bands are r²SCAN's, corrected by a fit to HSE06's own levels at 41 k-points. Near the edges the fit misses a point that is left out of it by about 2 meV, on average.", "The bands have a gap of 6.83 eV, against a gap of 5.70 eV in r²SCAN with spin–orbit coupling.", "Within 0.3 eV of their top, the valence bands have maxima at Γ (one valley), at the zone-boundary point k = (0, 0.5, 0) (one valley, 0.06 eV lower) and at the zone-boundary point k = (−0.5, 0.5, 0.5) (one valley, 0.28 eV lower). Here k is in the reciprocal axes of the conventional cell. Valleys with a barrier of under 15 meV between them count as one.", "The highest power factor is sought among the dopings of 10¹⁷ to 10²¹ per cm³ that give the coefficient the carriers' own sign, and leave the Fermi level within 0.5 eV of the gap. At 300, 600 and 900 K it is still rising at one of those limits."]}, "run_times": {"this_property": ["r²SCAN+SOC single point with band energies, 5 runs (22 atoms, 48 k-points): from 10 s (bands at 10 k-points) to 29 s (bands at 107 k-points) on 16 vCPUs (AMD EPYC), summing to 91 s.", "Gaussian-process model of a hybrid's correction to the bands, 3 runs: 2 s each on 4 vCPUs (AMD EPYC), summing to 6 s.", "HSE06+SOC single point with band energies, 2 runs (22 atoms, 18 k-points, light settings): 79 s (bands at 18 k-points) and 80 s (bands at 13 k-points) on 16 vCPUs (AMD EPYC).", "BoltzTraP2, band interpolation and Boltzmann transport (22 atoms, 8 bands, 200 irreducible k-points): 6 s on 4 vCPUs (AMD EPYC).", "BoltzTraP2, band interpolation and search for valleys (22 atoms, 8 bands, 200 irreducible k-points): 4 s on 4 vCPUs (AMD EPYC).", "Together these used 68 vCPU-minutes."]}}